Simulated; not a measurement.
{"formula": "GaCrRhO6", "space_group": "P4_2nm", "property": "electric field gradients and quadrupole couplings", "method": {"name": "r²SCAN", "program": "dft", "known_error": "In our tests on 74 crystals, none a known magnet or with a U, 83 quadrupole couplings lay typically 10% from the measured ones, but small ones can be far off, and in four salts with nearly degenerate d orbitals Fe's Mössbauer splittings were mostly 1.6 to 3 times too large."}, "notes": ["The gradients are for atoms at rest. Vzz is the tensor's principal value of largest size. A coupling is the size of eQVzz/h, for the isotope's tabulated quadrupole moment Q (Stone, IAEA, INDC(NDS)-0833, 2021). A site's number counts its element's sites in the structure's order.", "The gradients are those of the magnetic state, whose order, uneven filling of the orbitals or slight distortion can give a site a gradient or an asymmetry that the structure's symmetry forbids. Where it makes a site's atoms differ, the largest is given. An NQR line leaves out the hyperfine field of that order, which would split it.", "The remaining notes are on the crystal's structure and ground state.", "Without a U, r²SCAN can turn an insulating oxide or halide with moments into a metal.", "r²SCAN can give a metal moments that are too large, or that the real one lacks, and can choose the wrong order."], "caution": "Some of these results are doubtful; see the notes after them.", "values": {"sites": {"Ga": {"Vzz_1e21_V_per_m2": 2.12, "asymmetry": 0.88, "Vzz_axis": "at right angles to c", "isotope": "69Ga", "quadrupole_coupling_size_MHz": 8.75, "highest_NQR_line_MHz": 4.91}, "Cr": {"Vzz_1e21_V_per_m2": -5.81, "asymmetry": 0.93, "isotope": "53Cr", "quadrupole_coupling_size_MHz": 21.1, "highest_NQR_line_MHz": 12.0}, "Rh": {"Vzz_1e21_V_per_m2": 11.1, "asymmetry": 0.22}, "O1": {"Vzz_1e21_V_per_m2": 4.76, "asymmetry": 0.78, "isotope": "17O", "quadrupole_coupling_size_MHz": 2.95, "highest_NQR_line_MHz": 0.808}, "O2": {"Vzz_1e21_V_per_m2": 6.11, "asymmetry": 0.48, "isotope": "17O", "quadrupole_coupling_size_MHz": 3.78, "highest_NQR_line_MHz": 1.09}, "O3": {"Vzz_1e21_V_per_m2": 5.6, "asymmetry": 0.73, "isotope": "17O", "quadrupole_coupling_size_MHz": 3.46, "highest_NQR_line_MHz": 0.958}}}, "structure": {"cell": {"a": 4.471, "c": 8.942}, "sites": [["Ga", "2a", 0, 0, 0], ["Cr", "2a", 0, 0, 0.3318], ["Rh", "2a", 0, 0, 0.6671], ["O", "4c", 0.1906, 0.1906, 0.4937], ["O", "4c", 0.1931, 0.1931, 0.1714], ["O", "4c", 0.2019, 0.2019, 0.834]], "relaxed_in": "r²SCAN", "starting_structure": "a calculated one from the Alexandria database"}, "ground_state": {"method": "r²SCAN", "program": "dft", "energy_above_hull_meV_per_atom": 86, "magnetic_order": "ferrimagnetic"}, "notes_on_the_results": {"notes": ["By Löwdin's projections, Ga's p orbital along the axis of Vzz holds 0.42 electrons, and the two across it 0.45 each on average. These counts move charge from anions to cations, so they compare only between sites with like neighbours, and to about 0.03 electron. In our tests an imbalance of under 0.2 electron followed the gradient poorly.", "At Cr, Rh, O1, O2 and O3, a coarser mesh of k-points may change the gradient by up to a quarter, or by 0.04 × 10²¹ V/m² where it is small.", "Where the asymmetry is near 1, Vzz's sign and axis say little.", "The remaining notes are on the crystal's structure and ground state.", "The ground state leaves out spin–orbit coupling, which is strong on Rh, and can change or remove the moments, and with them the order and any gap."]}, "run_times": {"this_property": ["r²SCAN single point with electric field gradients, 2 runs (18 atoms, spin-polarised): 43 s (486 k-points) and 70 s (980 k-points) on 16 vCPUs (AMD EPYC).", "r²SCAN single point (18 atoms, 486 k-points, spin-polarised): 46 s on 16 vCPUs (AMD EPYC).", "Together these used 42 vCPU-minutes."]}}